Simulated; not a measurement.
{"title": "On bare α-Al₂O₃(0001), one Al atom takes 3 dmae", "sort": "removal by an acid", "process": "A model of a step in thermal atomic layer etching. Materials and reagents are varied systematically, so this pair needn't be a known or workable etch.", "surface": "bare α-Al₂O₃(0001). The reacting atom is one of the top Al atoms, chosen for its low coordination. It starts with 3 O as neighbours.", "notation": "Each energy is that of its equation's right side less the left, so it's negative where energy is released. What isn't in square brackets is a gas. dmae is 2-dimethylaminoethoxide.", "series": [{"series": "On oxides, a metal atom takes 3 dmae", "what_changes": "the surface", "here": "bare α-Al₂O₃(0001)"}, {"series": "On bare α-Al₂O₃(0001), one Al atom takes 3 of an anionic ligand", "what_changes": "the ligand", "here": "dmae"}, {"series": "On bare α-Al₂O₃(0001), one Al atom takes one dmae after another", "what_changes": "their number", "here": 3}, {"series": "On oxides, a metal atom takes as many dmae as its valence", "what_changes": "the surface", "here": "bare α-Al₂O₃(0001)"}], "method": {"slab": "The slab was cut from the bulk crystal, with 4 Al–O₃–Al layers, of which the lowest is held. Its back is bare and relaxed. For this record DFT relaxed all but the 35 held atoms of the slab's 140 (Al₅₆O₈₄), in a periodic cell of 12.58 by 12.58 Å at 120° (1.37 nm²) that is 27.5 Å high.", "dft": "Plane-wave PAW DFT in our DFT code, with a cutoff of 570 eV (around which the plane waves fade out), the Γ point alone, Gaussian smearing of 0.02 eV and a dipole correction. Each gas is one molecule in a box, at the same cutoff. Structures were converged on r²SCAN+rVV10's own forces, to 0.03 eV/Å unless a doubt says otherwise, by our optimiser, in which a learned potential only chooses the next point. Each energy is then a single point with a search for lower electronic states, magnetic ones included. The values in HSE06-D3(BJ), rev-vdW-DF2, RPBE and ωB97M-V are such single points on r²SCAN+rVV10's structures, and not those methods' own minima or saddles. RPBE has no dispersion term, so can put a state that dispersion binds, as it does a large adsorbed molecule, far too high.", "search": "Each changed surface was searched with the potential PET-MAD-S 1.6, learned from r²SCAN without spin, with D3(BJ) added, in 480 to 672 relaxations from random starts, short hot dynamics, ligands placed anew, hops of anions and hops of protons. Only forms in which every ligand is whole and bonded to the reacting atom, and no other metal atom has moved by over 1.6 Å, were counted. Those counts include a deeper search, from new starts and with more moves of anions, for the surface with 2 dmae on its Al atom and 2 H on its O atoms, the surface with 3 dmae on its Al atom and 3 H on its O atoms and the surface without its Al atom and with 3 H in its place. The vacancy was also searched without the limit on moves, which gained 0.1 eV at most. More starts were then made from these states' forms and their relatives' (with other ligands, or more or fewer, on this slab or a like one), and most were first relaxed and ranked with a second learned potential. Such a start led DFT to the given form of [the surface with 3 dmae on its Al atom and 3 H on its O atoms]. This record's counts and times leave out that ranking, and the starts that weren't kept. Molecules' shapes and spins were searched with the learned potential OrbMol-v2. DFT relaxed the lowest one or few of each, and its own lowest is given. A lower form may exist.", "crystal": "The bulk crystal is Al₂O₃ in the space group R-3c, relaxed in r²SCAN+rVV10, with a 5×5×5 mesh of k-points."}, "known_errors": ["This sort missed our check against whether acetylacetone etches oxide powders continuously, a little or not at all, which tests only an order. Over 9 cases, the energy of an atom's whole removal from one flat face in r²SCAN+rVV10 put 7 of 20 like pairs (35%) in the measured order, where the mark was 75% and chance gives 50%. So these energies alone don't tell which oxides an acid etches. No other acid was tested. Split afterwards, 4 of 6 pairs of one valence were right, but only 3 of the other 14. The likely reason is that these energies lack the entropy of the gas that is used up, and so favour a metal that takes more ligands.", "A search with twice the effort and another seed led DFT to a form of one of the changed surfaces over 0.1 eV lower in 11 of 46 repeated cases (by up to 1.33 eV). Those repeats were made without any deeper search. On halides, slabs with 1.5 to 2.1 times the atoms changed 12 cases' energies by 0.076 eV on average (2.1% of their mean size), and by at most 0.22. VASP, on the same structures and where it found the same total moments, changed 26 cases' energies by 0.035 eV on average (1.3% of their mean size), and by at most 0.18. A finer k-mesh changed 24 cases' energies by 0.007 eV on average (0.2% of their mean size), and by at most 0.08.", "With two or more ligands on the atom, one search alone can miss a far lower form. ", "Molecules and crystals passed our check of the changes between like cases, against measured or tabulated enthalpies, which include the vibrations that these energies lack. r²SCAN+rVV10's mean errors, with their shares of the enthalpies' mean size, were 0.17 eV (5%) for 19 sublimations of halides, 0.10 eV (9%) for 13 gaseous dimers and adducts, 0.31 eV (33%) for 9 gas reactions that each exchange two to four F for Cl (half of it from InF₃ alone) and 0.33 eV (35%) for 4 reactions that form gaseous acetylacetonates. In the first two groups its values mostly lie above the enthalpies. On r²SCAN+rVV10's structures the four shares were 4, 8, 50 and 52% in HSE06-D3(BJ); 11, 10, 39 and 46% in rev-vdW-DF2; 43, 42, 41 and 53% in RPBE; 4, 5, 35 and 24% in ωB97M-V.", "Energies are electronic ones, extrapolated to no smearing, with no zero-point, thermal or entropy terms and no spin–orbit coupling. They hold for this slab and coverage, and the slab's size wasn't varied for this case.", "These are differences between minima. No barrier was calculated, nor any decomposition of the ligands, and each gas is the one written molecule, though some would condense or form larger ones."], "doubts": ["Some of these results are doubtful; see the notes after them."], "values": [{"quantity": "energy to take up the last ligand from its acid", "definition": "[the surface with 2 dmae on its Al atom and 2 H on its O atoms] + Hdmae → [the surface with 3 dmae on its Al atom and 3 H on its O atoms]", "eV": {"r²SCAN+rVV10": -2.72, "HSE06-D3(BJ)": -2.8, "rev-vdW-DF2": -2.44, "RPBE": -0.99, "ωB97M-V": -2.76}, "agreement": "The 4 methods with dispersion agree on the sign, and span 0.36 eV, or 13% of r²SCAN+rVV10's value. RPBE, without dispersion, has the same sign as r²SCAN+rVV10."}, {"quantity": "energy for the atom to leave with its ligands", "definition": "[the surface with 3 dmae on its Al atom and 3 H on its O atoms] → [the surface without its Al atom and with 3 H in its place] + Al(dmae)₃", "eV": {"r²SCAN+rVV10": 7.53, "HSE06-D3(BJ)": 7.93, "rev-vdW-DF2": 6.86, "RPBE": 3.69, "ωB97M-V": 7.71}, "agreement": "The 4 methods with dispersion agree on the sign, and span 1.07 eV, or 14% of r²SCAN+rVV10's value. RPBE, without dispersion, has the same sign as r²SCAN+rVV10."}, {"quantity": "energy of the whole removal from this site", "definition": "[the starting surface] + 3 Hdmae → [the surface without its Al atom and with 3 H in its place] + Al(dmae)₃", "eV": {"r²SCAN+rVV10": -2.25, "HSE06-D3(BJ)": -1.85, "rev-vdW-DF2": -1.99, "RPBE": -0.9, "ωB97M-V": -2.17}, "agreement": "The 4 methods with dispersion agree on the sign, and span 0.40 eV, or 18% of r²SCAN+rVV10's value. RPBE, without dispersion, has the same sign as r²SCAN+rVV10."}, {"quantity": "energy of the whole removal from the bulk crystal", "definition": "[one Al atom's share of the bulk crystal] + 3 Hdmae → Al(dmae)₃ + 1.5 H₂O", "eV": {"r²SCAN+rVV10": 0.67, "HSE06-D3(BJ)": 0.92, "rev-vdW-DF2": 0.57, "RPBE": 0.8, "ωB97M-V": 0.67}, "agreement": "The 4 methods with dispersion agree on the sign, and span 0.35 eV, or 52% of r²SCAN+rVV10's value. RPBE, without dispersion, has the same sign as r²SCAN+rVV10."}], "notes": ["With 2 dmae, the Al atom has moved 3.0 Å from its site.", "With 3 dmae, the Al atom has moved 5.6 Å from its site."], "states": {"about": "All of these are r²SCAN+rVV10's, unless a key names another method. An atom's number is its place in the cell, and a bonded neighbour is any atom within about 1.3 times the sum of the covalent radii. A slab's gap and edges are those of the whole thin slab at its k-points, surface states and underside included, so they aren't the material's own. Where a molecule has no bound empty level, its LUMO is a state of its box. The dipole is the whole cell's, and is positive where its positive end is on top. Numbers differ from state to state. Positions are those of the reacting atom, its ligands and their bonded neighbours, or of the atoms around a vacancy, with the vacuum along +z.", "each": [{"state": "the starting surface", "formula": "Al₅₆O₈₄", "bonded_neighbours_Å": {"Al139": "O130 1.69, O126 1.69, O118 1.69"}, "bonds_that_tie_it_to_the_surface_Å": {"Al139": [1.69, 1.69, 1.69]}, "bader_charges_e": {"Al139": 2.55}, "gap_eV": {"r²SCAN+rVV10": 5.37, "HSE06-D3(BJ)": 6.18}, "band_edges_from_the_vacuum_eV": {"r²SCAN+rVV10": {"highest_filled": -6.65, "lowest_empty": -1.28}, "HSE06-D3(BJ)": {"highest_filled": -7.37, "lowest_empty": -1.19}}, "dipole_e_Å": 0.01, "positions_Å": "O118 10.56 3.56 12.62; O126 8.71 5.81 12.62; O130 7.69 3.08 12.62; Al139 8.98 4.15 12.76"}, {"state": "the surface with 2 dmae on its Al atom and 2 H on its O atoms", "formula": "Al₅₆C₈H₂₂N₂O₈₆", "other_starts_relaxed_by_dft_lie_higher_by_eV": [0.75, 0.8, 0.92, 0.98], "bonded_neighbours_Å": {"Al139": "O118 1.81, O125 1.86, O132 1.89, O159 1.94, O143 2.08, N162 2.06", "H141": "O130 0.96", "H142": "O126 0.97"}, "bonds_that_tie_it_to_the_surface_Å": {"Al139": [1.81, 1.86, 1.89]}, "ligands'_bonds_to_metal_atoms_Å": ["dmae: O143–Al138 1.88, O143–Al139 2.08, N146–Al140 2.01", "dmae: O159–Al134 1.84, O159–Al139 1.94, N162–Al139 2.06"], "rise_from_its_starting_place_Å": 1.06, "bader_charges_e": {"Al139": 2.58, "O143": -1.4, "N146": -1.18, "O159": -1.44, "N162": -1.18, "sum over the ligands": -1.71}, "gap_eV": {"r²SCAN+rVV10": 4.93, "HSE06-D3(BJ)": 5.44}, "dipole_e_Å": 1.02}, {"state": "the surface with 3 dmae on its Al atom and 3 H on its O atoms", "formula": "Al₅₆C₁₂H₃₃N₃O₈₇", "other_starts_relaxed_by_dft_lie_higher_by_eV": [1.04, 1.13, 1.37], "bonded_neighbours_Å": {"Al139": "O176 1.84, O144 1.84, O160 1.85, O114 1.88, O121 1.90, O128 1.91", "H141": "O126 0.96", "H142": "O130 0.96", "H143": "O118 0.97"}, "bonds_that_tie_it_to_the_surface_Å": {"Al139": [1.88, 1.9, 1.91]}, "ligands'_bonds_to_metal_atoms_Å": ["dmae: O144–Al137 1.91, O144–Al139 1.84, N147–Al137 2.24", "dmae: O160–Al135 1.86, O160–Al139 1.85, N163–Al135 2.37", "dmae: O176–Al134 1.89, O176–Al139 1.84, N179–Al134 2.30"], "rise_from_its_starting_place_Å": 1.09, "bader_charges_e": {"Al139": 2.6, "O144": -1.44, "N147": -1.13, "O160": -1.45, "N163": -1.12, "O176": -1.45, "N179": -1.12, "sum over the ligands": -2.62}, "gap_eV": {"r²SCAN+rVV10": 4.84, "HSE06-D3(BJ)": 5.4}, "band_edges_from_the_vacuum_eV": {"r²SCAN+rVV10": {"highest_filled": -5.13, "lowest_empty": -0.29}, "HSE06-D3(BJ)": {"highest_filled": -5.89, "lowest_empty": -0.5}}, "dipole_e_Å": 0.93, "positions_Å": "O114 14.06 6.61 12.62; O118 10.58 3.60 12.66; O121 13.27 4.23 12.62; O126 21.32 5.76 12.58; O128 15.75 4.71 12.66; O130 20.26 3.13 12.61; Al134 13.53 2.51 13.38; Al135 12.46 7.28 13.36; Al137 17.11 5.77 13.38; Al139 14.34 5.21 13.85; H141 21.50 6.19 13.42; H142 19.90 3.08 13.50; H143 9.68 3.96 12.74; O144 15.80 5.86 14.76; C145 15.94 6.83 15.76; C146 17.42 7.22 15.82; N147 18.21 6.09 15.30; C148 19.63 6.45 15.28; C149 18.08 4.89 16.15; H150 15.61 6.43 16.72; H151 15.34 7.72 15.53; H152 17.73 7.48 16.85; H153 17.63 8.07 15.17; H154 20.19 5.61 14.87; H155 19.99 6.66 16.30; H156 19.77 7.32 14.64; H157 18.51 5.07 17.14; H158 17.04 4.61 16.25; H159 18.61 4.07 15.67; O160 13.11 6.24 14.77; C161 12.58 6.19 16.06; C162 12.26 7.62 16.42; N163 11.48 8.19 15.31; C164 10.07 7.81 15.48; C165 11.59 9.66 15.33; H166 13.32 5.79 16.77; H167 11.70 5.54 16.10; H168 13.20 8.18 16.49; H169 11.72 7.71 17.37; H170 9.98 6.72 15.48; H171 9.50 8.20 14.65; H172 9.68 8.19 16.44; H173 11.30 10.05 16.32; H174 12.62 9.95 15.10; H175 10.95 10.09 14.57; O176 14.05 3.66 14.79; C177 14.43 3.22 16.07; C178 13.51 2.07 16.37; N179 13.58 1.14 15.23; C180 12.48 0.17 15.33; C181 14.86 0.41 15.30; H182 14.31 4.02 16.81; H183 15.48 2.91 16.08; H184 13.77 1.56 17.31; H185 12.49 2.44 16.44; H186 12.50 -0.33 16.31; H187 11.53 0.69 15.20; H188 12.57 -0.57 14.54; H189 14.88 -0.32 14.50; H190 14.97 -0.07 16.28; H191 15.70 1.09 15.12"}, {"state": "Hdmae", "formula": "C₄H₁₁NO", "bonded_neighbours_Å": {"H1": "O2 0.97"}, "bader_charges_e": {"H1": 0.57, "O2": -1.14, "N5": -1.05}}, {"state": "the surface without its Al atom and with 3 H in its place", "formula": "Al₅₅H₃O₈₄", "bonded_neighbours_Å": {"H140": "O130 0.96", "H141": "O126 0.97", "H142": "O118 0.96", "O130": "H140 0.96, Al111 1.80, Al102 1.89", "O118": "H142 0.96, Al107 1.80, Al104 1.89", "O126": "H141 0.97, Al112 1.79, Al105 1.86"}, "gap_eV": {"r²SCAN+rVV10": 5.38, "HSE06-D3(BJ)": 6.21}, "dipole_e_Å": 0.02, "positions_Å": "O118 10.51 3.57 12.57; O126 8.73 5.80 12.60; O130 7.70 3.14 12.57; H140 7.38 3.18 13.48; H141 8.92 4.85 12.69; H142 10.59 3.30 13.48"}, {"state": "Al(dmae)₃", "formula": "AlC₁₂H₃₀N₃O₃", "other_starts_relaxed_by_dft_lie_higher_by_eV": [0.07], "bonded_neighbours_Å": {"Al1": "O2 1.74, O34 1.77, O18 1.77, N21 2.10, N37 2.12"}, "bader_charges_e": {"Al1": 2.56, "O2": -1.41, "N5": -1.04, "O18": -1.38, "N21": -1.16, "O34": -1.37, "N37": -1.16}, "homo_lumo_gap_eV": {"r²SCAN+rVV10": 4.89, "HSE06-D3(BJ)": 5.31}, "positions_Å": "Al1 9.04 9.18 12.34; O2 8.98 8.00 11.05; C3 7.96 7.63 10.19; C4 8.42 7.59 8.74; N5 8.62 8.91 8.14; C6 7.36 9.54 7.80; C7 9.48 8.84 6.97; H8 7.61 6.61 10.42; H9 7.07 8.28 10.29; H10 9.38 7.07 8.72; H11 7.70 7.00 8.13; H12 6.72 9.62 8.68; H13 7.54 10.55 7.42; H14 6.81 8.98 7.03; H15 10.44 8.42 7.25; H16 9.04 8.21 6.17; H17 9.64 9.84 6.57; O18 7.66 10.30 12.38; C19 7.73 11.45 11.60; C20 8.91 11.35 10.62; N21 10.04 10.73 11.35; C22 11.07 10.26 10.41; C23 10.63 11.67 12.31; H24 7.83 12.35 12.23; H25 6.80 11.58 11.01; H26 9.19 12.33 10.21; H27 8.67 10.67 9.80; H28 11.83 9.73 10.98; H29 10.60 9.58 9.70; H30 11.53 11.10 9.88; H31 11.44 11.18 12.84; H32 11.00 12.56 11.79; H33 9.88 11.98 13.04; O34 10.46 8.98 13.37; C35 10.45 8.01 14.37; C36 9.20 7.14 14.22; N37 8.08 8.03 13.85; C38 6.92 7.27 13.39; C39 7.69 8.90 14.97; H40 11.33 7.36 14.30; H41 10.48 8.47 15.37; H42 8.96 6.58 15.14; H43 9.33 6.44 13.40; H44 6.48 6.68 14.21; H45 7.22 6.60 12.59; H46 6.17 7.96 13.01; H47 6.88 9.55 14.64; H48 7.37 8.29 15.83; H49 8.53 9.52 15.27"}, {"state": "H₂O", "formula": "H₂O", "bonded_neighbours_Å": {"H1": "O2 0.96"}, "bader_charges_e": {"H1": 0.57, "O2": -1.14}}]}, "notes_on_the_results": {"doubts": ["In the surface with 2 dmae on its Al atom and 2 H on its O atoms the ligands come within 2.6 Å of their periodic images, so its energy is that of a crowded layer.", "In the surface with 3 dmae on its Al atom and 3 H on its O atoms the ligands come within 2.4 Å of their periodic images, so its energy is that of a crowded layer."]}, "run_times": ["r²SCAN+rVV10 relaxation in our DFT code, with the learned potential PET-MAD choosing the steps, 12 runs (140 to 191 atoms): 36 to 409 s each on 16 vCPUs (AMD EPYC, AMD EPYC 9755, Intel Xeon).", "r²SCAN+rVV10 single point in our DFT code, with a search for lower electronic states, 12 runs (140 to 191 atoms): 47 to 156 s each on 16 vCPUs (AMD EPYC, AMD EPYC 9755, Intel Xeon).", "search for low forms with the learned potential PET-MAD and D3(BJ), 9 runs (142 to 191 atoms): 1,704 to 6,030 s each on 16 vCPUs (AMD EPYC, Intel Xeon).", "search for low forms with the learned potential PET-MAD and D3(BJ) (140 atoms): 2,277 s on 32 vCPUs (Intel Xeon).", "rev-vdW-DF2 single point in our DFT code, with a search for lower electronic states, 5 runs (140 to 191 atoms): 32 to 137 s each on 16 vCPUs (AMD EPYC, AMD EPYC 9755, Intel Xeon 6975P-C).", "RPBE single point in our DFT code, with a search for lower electronic states, 5 runs (140 to 191 atoms): 20 to 119 s each on 16 vCPUs (AMD EPYC, AMD EPYC 9755, Intel Xeon).", "HSE06-D3(BJ) single point in our DFT code, with a search for lower electronic states, 3 runs (140 to 142 atoms): 14 to 16 s each on one H200.", "ωB97M-V single point in our DFT code, with a search for lower electronic states, 2 runs (140 to 142 atoms): 20 to 26 s each on one H200.", "HSE06-D3(BJ) single point in our DFT code, with a search for lower electronic states, 2 runs (174 to 191 atoms): 15 to 17 s each on one H100.", "ωB97M-V single point in our DFT code, with a search for lower electronic states, 3 runs (142 to 191 atoms): 28 to 32 s each on one H100.", "search for a molecule's low forms with the learned potential OrbMol-v2, 3 runs (3 to 49 atoms): 8 to 427 s each on 8 vCPUs (AMD EPYC).", "r²SCAN+rVV10 relaxation of a molecule in our DFT code, with the learned potential OrbMol-v2 choosing the steps, 4 runs (3 to 49 atoms): 14 to 100 s each on 16 vCPUs (AMD EPYC, Intel Xeon).", "r²SCAN+rVV10 single point of a molecule in our DFT code, with a search for lower electronic states, 2 runs (3 to 17 atoms): 32 to 51 s each on 8 vCPUs (AMD EPYC).", "rev-vdW-DF2 single point of a molecule in our DFT code, with a search for lower electronic states, 2 runs (3 to 17 atoms): 18 to 31 s each on 8 vCPUs (AMD EPYC).", "RPBE single point of a molecule in our DFT code, with a search for lower electronic states, 2 runs (3 to 17 atoms): 11 to 18 s each on 8 vCPUs (AMD EPYC).", "HSE06-D3(BJ) single point of a molecule in our DFT code, with a search for lower electronic states (17 atoms): 17 s on one H200.", "ωB97M-V single point of a molecule in our DFT code, with a search for lower electronic states (17 atoms): 19 s on one H200.", "r²SCAN+rVV10 single point of a molecule in our DFT code, with a search for lower electronic states, 2 runs (49 atoms): 51 to 64 s each on 16 vCPUs (AMD EPYC).", "rev-vdW-DF2 single point of a molecule in our DFT code, with a search for lower electronic states (49 atoms): 60 s on 16 vCPUs (Intel Xeon).", "RPBE single point of a molecule in our DFT code, with a search for lower electronic states (49 atoms): 27 s on 16 vCPUs (AMD EPYC 9R45).", "HSE06-D3(BJ) single point of a molecule in our DFT code, with a search for lower electronic states (49 atoms): 129 s on 16 vCPUs (AMD EPYC).", "ωB97M-V single point of a molecule in our DFT code, with a search for lower electronic states (49 atoms): 201 s on 16 vCPUs (AMD EPYC).", "HSE06-D3(BJ) single point of a molecule in our DFT code, with a search for lower electronic states (3 atoms): 20 s on 8 vCPUs (AMD EPYC).", "ωB97M-V single point of a molecule in our DFT code, with a search for lower electronic states (3 atoms): 66 s on 8 vCPUs (AMD EPYC).", "r²SCAN+rVV10 single point of the bulk crystal in our DFT code, with a search for lower electronic states (10 atoms): 4 s on 16 vCPUs (AMD EPYC).", "rev-vdW-DF2 single point of the bulk crystal in our DFT code, with a search for lower electronic states (10 atoms): 5 s on 16 vCPUs (AMD EPYC).", "RPBE single point of the bulk crystal in our DFT code, with a search for lower electronic states (10 atoms): 4 s on 16 vCPUs (AMD EPYC).", "HSE06-D3(BJ) single point of the bulk crystal in our DFT code, with a search for lower electronic states (10 atoms): 13 s on one H200.", "ωB97M-V single point of the bulk crystal in our DFT code, with a search for lower electronic states (10 atoms): 15 s on one H200."]}